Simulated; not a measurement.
{"formula": "Y2ScCrS6", "space_group": "P2_1/c", "property": "surface energy and band edges", "of": {"face": "(1 0 -1)", "termination": "S, with S at 0.09 Å and S at 0.32 Å beneath it as cut"}, "method": {"name": "r²SCAN on a slab, with HSE06 for the band edges that are marked so", "program": "dft", "known_error": "Magnets with a gap are untested, and on ten faces of other crystals ionisation energies were on average 0.8 eV too low in r²SCAN and 0.4 eV off in HSE06, and up to 1.7 and 1.1 too low."}, "notes": ["The slab was started in the crystal's magnetic order, and no other was tried at the face.", "The band edges are the crystal's own, and leave out the face's states in the gap.", "The moments are sizes, for each element's outermost atoms, however deep those lie. Each is within a sphere whose radius is about 0.4 of its atom's shortest bond, so a change in that bond at the face changes the value by that alone.", "The cut breaks 9.4 Y–S (2.73 to 2.89 Å), 3.1 Cr–S (2.41 Å) and 3.1 Sc–S (2.54 Å) bonds per nm², for the two new faces together.", "The slab's atoms weren't shaken in DFT, so any distortion that orders the orbitals at the face may have been missed. In our tests with a U on six faces whose ions have a choice of orbitals, shaking lowered two surface energies, by 12 and 23%.", "The slab is bare and stoichiometric. A learned potential (PET-OMat) chose its cut and starting positions, from which r²SCAN relaxed it, with its middle held. A reconstruction may have been missed.", "The remaining notes are on the crystal's structure and ground state.", "r²SCAN can choose the wrong magnetic order, or give one to a crystal that really has none."], "caution": "The crystal's structure or ground state is in some doubt; see the notes after the results.", "values": {"surface_energy_J_per_m2": 0.89, "ionisation_energy_eV": 5.92, "electron_affinity_eV": 4.43, "ionisation_energy_hse06_eV": 6.24, "electron_affinity_hse06_eV": 4.1, "gap_at_face_eV": 1.31, "empty_surface_states_below_conduction_bottom_eV": 0.18, "tensile_surface_stress_averaged_over_directions_N_per_m": 1.1, "outer_atoms_move_out_from_slab_middle_A": {"S": -0.08}, "moment_within_spheres_of_topmost_atoms_μB": {"Cr": 2.65}, "their_moment_within_spheres_in_the_crystal_μB": {"Cr": 2.7}}, "structure": {"cell": {"a": 6.299, "b": 6.89, "c": 11.112, "beta": 123.37}, "sites": [["Y", "4e", 0.2931, 0.1009, 0.7538], ["Sc", "2a", 0, 0, 0], ["Cr", "2d", 0.5, 0, 0.5], ["S", "4e", 0.1251, 0.0384, 0.2591], ["S", "4e", 0.2491, 0.6801, 0.0642], ["S", "4e", 0.3929, 0.1928, 0.0634]], "relaxed_in": "r²SCAN", "starting_structure": "a calculated one from the Alexandria database", "slab": {"atoms": 80, "thickness_A": 25.2, "surface_cell": {"a": 6.89, "b": 9.28, "gamma": 90.0}}}, "ground_state": {"method": "r²SCAN", "program": "dft", "energy_above_hull_meV_per_atom": 18, "magnetic_order": "antiferromagnetic"}, "notes_on_the_results": {"notes": ["The remaining notes are on the crystal's structure and ground state.", "Without a U, the gap in r²SCAN of a compound with moments on an open d shell can be several times too narrow."]}, "run_times": {"this_property": ["The learned potential PET-OMat, first guess at the structure, which DFT may not use (40 atoms): 13 s on 4 vCPUs (AMD EPYC).", "The learned potential PET-OMat, screening and relaxations of candidate slabs, 5 runs: from 62 s (at most 96 atoms, 1 face) to 12 min (at most 200 atoms, 7 faces) on 16 vCPUs (AMD EPYC), summing to 22 min.", "r²SCAN relaxation in a fixed cell, 6 runs (spin-polarised, cell with vacuum): from 26 s (40 atoms, 6 k-points, 5 steps) to 3.4 min (120 atoms, 4 k-points, 5 steps) on 16 vCPUs, summing to 13 min.", "r²SCAN relaxation in a fixed cell, 2 runs (240 atoms, spin-polarised, cell with vacuum, 5 steps): 5.8 min (4 k-points) and 8.1 min (2 k-points) on 32 vCPUs.", "r²SCAN single point, 18 runs (spin-polarised): from 10 s (40 atoms, 18 k-points) to 7.6 min (160 atoms, 4 k-points, cell with vacuum) on 16 vCPUs, summing to 39 min.", "r²SCAN single point, 4 runs (spin-polarised, cell with vacuum): from 6.6 min (240 atoms, 4 k-points) to 17 min (120 atoms, 40 k-points) on 32 vCPUs (Intel Xeon), summing to 42 min.", "r²SCAN single point with band energies, 2 runs (240 atoms, 4 k-points, bands at 14 k-points, spin-polarised, cell with vacuum): 30 to 32 min each on 32 vCPUs (Intel Xeon).", "r²SCAN single point with band energies, 3 runs (spin-polarised): from 11 s (40 atoms, 12 k-points, bands at 1 k-point) to 5.4 min (80 atoms, 9 k-points, bands at 17 k-points, cell with vacuum) on 16 vCPUs, summing to 10 min.", "HSE06 single point with band energies (40 atoms, 12 k-points, bands at 3 k-points, spin-polarised): 3.5 min on 32 vCPUs (Intel Xeon).", "HSE06 single point, 3 runs (spin-polarised, cell with vacuum): from 3.3 min (40 atoms, 4 k-points) to 6.3 min (160 atoms, 1 k-point) on 16 vCPUs, summing to 14 min.", "HSE06 single point, out of memory (160 atoms, 2 k-points, spin-polarised, cell with vacuum): 13 s on 16 vCPUs (AMD EPYC).", "Together these used 91 vCPU-hours.", "These runs were for 6 cuts of its faces together."]}}